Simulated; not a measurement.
{"formula": "Y11Ru4In9", "space_group": "Cmmm", "property": "plasma frequency and Fermi velocity", "method": {"name": "r²SCAN", "program": "The DFT code and BoltzTraP2 26.3.1", "known_error": "In our tests on 28 metals, its plasma frequencies missed the measured ones by 13% in the median and were mostly too high, most of all in the magnets Fe and FeSn, at 1.7 and 2.6 times the measured."}, "notes": ["BoltzTraP2 interpolated the bands from 1173 irreducible k-points. The sums over the Fermi surface are at 300 K, without spin–orbit coupling. The plasma frequency is Drude's, unscreened. All electrons are taken to have one mean free path λ, which isn't calculated. Correlations that make electrons heavier are left out."], "values": {"plasma_frequency_eV": 2.55, "rms_fermi_velocity_1e5_m_per_s": 3.56, "resistivity_times_mean_free_path_1e-16_ohm_m2": 29.8, "lowest_plasma_frequency_eV": 1.25, "highest_plasma_frequency_eV": 3.95, "resistivity_times_mean_free_path_along_best_axis_1e-16_ohm_m2": 13.6, "resistivity_times_mean_free_path_along_worst_axis_1e-16_ohm_m2": 87.6}, "structure": {"cell": {"a": 14.078, "b": 21.164, "c": 3.887}, "sites": [["Y", "2a", 0, 0, 0], ["Y", "4g", 0.301, 0, 0], ["Y", "4i", 0, 0.1652, 0], ["Y", "4i", 0, 0.3663, 0], ["Y", "8p", 0.2469, 0.3346, 0], ["Ru", "8q", 0.139, 0.4068, 0.5], ["In", "2c", 0.5, 0, 0.5], ["In", "8q", 0.1103, 0.261, 0.5], ["In", "8q", 0.1439, 0.074, 0.5]], "relaxed_in": "r²SCAN", "starting_structure": "a calculated one from the Alexandria database"}, "ground_state": {"method": "r²SCAN", "program": "dft", "energy_above_hull_meV_per_atom": 7, "magnetic_order": "none"}, "notes_on_the_results": {"notes": ["The plasma frequency is 3.95 eV along c, 1.57 along a and 1.25 along b, with a root mean square of 2.55. On their own k-mesh, these sums have 0.48 states per eV and atom at the Fermi level.", "The resistivity times λ is 13.6 × 10⁻¹⁶ Ω m² along c, 62.4 along a and 87.6 along b, with a harmonic mean of 29.8."]}, "run_times": {"this_property": ["r²SCAN single point with band energies, 10 runs (24 atoms, 90 k-points): from 13 s (bands at 33 k-points) to 2.0 min (bands at 320 k-points) on 16 vCPUs, summing to 13 min.", "BoltzTraP2, band interpolation and Boltzmann transport, 5 runs (24 atoms): from 3 s (15 bands, 33 irreducible k-points) to 8 s (16 bands, 1,173 irreducible k-points) on 4 vCPUs (AMD EPYC), summing to 25 s.", "Together these used 3.4 vCPU-hours."]}}